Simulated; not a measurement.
{"formula": "IrPt5Zn6", "space_group": "P2/m", "property": "optical response and colour of a metal", "method": {"name": "r²SCAN", "program": "dft", "known_error": "In our tests on 21 metals, its reflectance near 633 nm missed the measured one by 4 percentage points in the median, but by 19 to 28 in copper, TiN and AuAl₂, and in an earlier test by 38 in VN."}, "notes": ["The spectrum is that of independent particles, without local fields or spin–orbit coupling. The free electrons' damping isn't calculated, but taken as 0.1 eV. The transitions between bands are smeared by 0.1 eV, and their lifetimes, which would smooth peaks and dips, are left out.", "A reflectance is a flat surface's at normal incidence, and the colour is that of its mirror reflection in daylight. They and ε are means over polarisations. The film is free-standing and has that mean ε, and the sunlight is AM1.5G. The sphere is far smaller than the wavelength, and a value for a range is a mean over photon energy.", "The lowest plasmon is taken as the first energy at which ε₁ rises through zero with an ε₂ under 2, or under 5 if that zero is sharp. The strongest peak of energy loss can lie far higher. Over 8 eV ε₁ often grazes zero, so the plasmon can be many eV wide, and another zero could have counted. Its energy hasn't been tested against measurement."], "values": {"unscreened_plasma_energy_of_free_electrons_eV": 6.76, "least_unscreened_plasma_energy_over_polarisations_eV": 6.09, "polarisation_of_plasmon_and_onset": "in the direction in which the crystal conducts best", "lowest_plasmon_eV": 16.83, "interband_onset_eV": null, "reflectance_percent": {"450 nm": 51, "550 nm": 57, "633 nm": 60, "650 nm": 61}, "permittivity_at_633_nm": {"ε1": -6.1, "ε2": 15}, "interband_ε2": {"0.5 eV": 28, "0.75 eV": 20, "1 eV": 19, "1.25 eV": 17, "1.5 eV": 16, "2 eV": 14, "3 eV": 11, "5 eV": 6.3}, "plasmonic_quality_−ε1/ε2_at_633_nm": 0.4, "colour_CIELAB": {"L*": 80, "a*": 0, "b*": 5, "C*": 5}, "sunlight_absorbed_by_an_opaque_piece_percent": 34, "daylight_through_a_10_nm_film_percent": 30, "width_of_hyperbolic_range_eV": 0.0, "absorption_of_a_small_sphere_in_water_um2_per_um3": {"400 to 700 nm": 20, "700 to 1350 nm": 5.5}, "mean_interband_ε2_from_800_to_2500_nm": 19}, "structure": {"cell": {"a": 4.455, "b": 5.745, "c": 6.677, "beta": 99.46}, "sites": [["Ir", "1a", 0, 0, 0], ["Pt", "1b", 0, 0.5, 0], ["Pt", "2m", 0.3321, 0, 0.6659], ["Pt", "2n", 0.3301, 0.5, 0.6633], ["Zn", "2j", 0.5, 0.2473, 0], ["Zn", "4o", 0.1669, 0.2472, 0.3296]], "relaxed_in": "r²SCAN", "starting_structure": "a calculated one from the Alexandria database"}, "ground_state": {"method": "r²SCAN", "program": "dft", "energy_above_hull_meV_per_atom": 15, "magnetic_order": "none"}, "notes_on_the_results": {"notes": ["The free electrons' plasma energy is 6.76 eV (7.8 at 37° from a, 6.2 at 28° from c and 6.1 along b). The plasmon is given for light polarised in the direction in which the crystal conducts best. That polarisation's ε₁ first rises through zero at 4.56 eV, but with an ε₂ of 5.2 that is too damped to count as a plasmon. The lowest zero that is sharp, or has little loss, is the plasmon at 16.83 eV.", "For light polarised in the direction in which the crystal conducts best, the ε₂ of the transitions between bands is already over 1 at 0.3 eV, the lowest energy that is looked at, so no onset is given. A clear window, in which it stays under 1 just above the plasmon, is looked for only where the plasmon lies under 5 eV.", "At 633 nm, by axis, ε is −14 + 12i at 40° from a, −2.2 + 16i along b and −1.9 + 17i at 31° from c. Depending on the polarisation, the reflectance runs from 53 to 74%, a contrast of 20 points by the unrounded values.", "The absorption of a small sphere of it in water has no strong, clear peak between 0.5 and 5 eV, but rises to 54 μm² per μm³ by 5 eV. The sphere's plasmon needs ε₁ near −3.5 and a small ε₂.", "From 6.73 eV to 7.57 eV, ε₁ is negative for one polarisation and positive for another, and that is the widest of several such stretches. But to count as hyperbolic it has to be larger in size than ε₂ in both, and no such range is 0.05 eV wide. Within that stretch it comes nearest at 7.20 eV, where ε is −0.15 + 5.6i at 37° from c and 0.19 + 4.9i at 47° from a."]}, "run_times": {"this_property": ["r²SCAN single point with independent-particle optics (12 atoms, 350 k-points, 175-point k-mesh for the optics, 175 bands, k·p interpolation between the k-points): 50 s on 16 vCPUs (AMD EPYC)."]}}